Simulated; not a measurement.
{"formula": "Au3In2Sn2", "space_group": "C2/m", "property": "plasma frequency and Fermi velocity", "method": {"name": "r²SCAN", "program": "The DFT code and BoltzTraP2 26.3.1", "known_error": "In our tests on 28 metals, its plasma frequencies missed the measured ones by 13% in the median and were mostly too high, most of all in the magnets Fe and FeSn, at 1.7 and 2.6 times the measured."}, "notes": ["BoltzTraP2 interpolated the bands from 2577 irreducible k-points. The sums over the Fermi surface are at 300 K, without spin–orbit coupling. The plasma frequency is Drude's, unscreened. All electrons are taken to have one mean free path λ, which isn't calculated. Correlations that make electrons heavier are left out."], "structure": {"cell": {"a": 13.593, "b": 3.779, "c": 6.462, "beta": 90.9}, "sites": [["Au", "2a", 0, 0, 0], ["Au", "4i", 0.2541, 0, 0.3186], ["In", "4i", 0.3507, 0, 0.9222], ["Sn", "4i", 0.0944, 0, 0.6217]], "relaxed_in": "r²SCAN", "starting_structure": "a calculated one from the Alexandria database"}, "values": {"plasma_frequency_eV": 6.14, "rms_fermi_velocity_1e5_m_per_s": 9.32, "resistivity_times_mean_free_path_1e-16_ohm_m2": 12.9, "lowest_plasma_frequency_eV": 5.89, "highest_plasma_frequency_eV": 6.33, "resistivity_times_mean_free_path_along_best_axis_1e-16_ohm_m2": 12.0, "resistivity_times_mean_free_path_along_worst_axis_1e-16_ohm_m2": 14.7}, "ground_state": {"method": "r²SCAN", "program": "dft", "energy_above_hull_meV_per_atom": 79, "magnetic_order": "none"}, "notes_on_the_results": {"notes": ["The plasma frequency is 6.33 eV at 11° from the normal to the bc plane, 6.19 along b and 5.89 at 11° from c, with a root mean square of 6.14. On their own k-mesh, these sums have 0.39 states per eV and atom at the Fermi level.", "The resistivity times λ is 12.0 × 10⁻¹⁶ Ω m² at 5° from [101], 12.4 along b and 14.7 at 20° from c, with a harmonic mean of 12.9."]}, "run_times": {"this_property": ["r²SCAN single point with band energies, 8 runs (7 atoms, 270 k-points): from 15 s (bands at 137 k-points) to 36 s (bands at 1,289 k-points) on 16 vCPUs (Intel Xeon), summing to 3.2 min.", "BoltzTraP2, band interpolation and Boltzmann transport, 4 runs (7 atoms, 5 bands): from 12 s (137 irreducible k-points) to 41 s (2,577 irreducible k-points) on 4 vCPUs (AMD EPYC), summing to 80 s.", "Together these used 57 vCPU-minutes."]}}